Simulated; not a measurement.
{"formula": "Mg2Pd5Au", "space_group": "Pbam", "property": "optical response and colour of a metal", "method": {"name": "r²SCAN", "program": "dft", "known_error": "In our tests on 21 metals, its reflectance near 633 nm missed the measured one by 4 percentage points in the median, but by 19 to 28 in copper, TiN and AuAl₂, and in an earlier test by 38 in VN."}, "notes": ["The spectrum is that of independent particles, without local fields or spin–orbit coupling. The free electrons' damping isn't calculated, but taken as 0.1 eV. The transitions between bands are smeared by 0.1 eV, and their lifetimes, which would smooth peaks and dips, are left out.", "A reflectance is a flat surface's at normal incidence, and the colour is that of its mirror reflection in daylight. They and ε are means over polarisations. The film is free-standing and has that mean ε, and the sunlight is AM1.5G. The sphere is far smaller than the wavelength, and a value for a range is a mean over photon energy.", "The lowest plasmon is taken as the first energy at which ε₁ rises through zero with an ε₂ under 2, or under 5 if that zero is sharp."], "values": {"unscreened_plasma_energy_of_free_electrons_eV": 5.09, "least_unscreened_plasma_energy_over_polarisations_eV": 5.01, "polarisation_of_plasmon_and_onset": "none, as they are those of the mean ε", "lowest_plasmon_eV": null, "interband_onset_eV": null, "reflectance_percent": {"450 nm": 58, "550 nm": 55, "633 nm": 57, "650 nm": 57}, "permittivity_at_633_nm": {"ε1": -4.2, "ε2": 18}, "interband_ε2": {"0.5 eV": 63, "0.75 eV": 30, "1 eV": 19, "1.25 eV": 16, "1.5 eV": 16, "2 eV": 17, "3 eV": 11, "5 eV": 4.6}, "plasmonic_quality_−ε1/ε2_at_633_nm": 0.23, "colour_CIELAB": {"L*": 79, "a*": 2, "b*": -2, "C*": 3}, "sunlight_absorbed_by_an_opaque_piece_percent": 35, "daylight_through_a_10_nm_film_percent": 26, "width_of_hyperbolic_range_eV": 0.0, "absorption_of_a_small_sphere_in_water_um2_per_um3": {"400 to 700 nm": 18, "700 to 1350 nm": 6.5}, "mean_interband_ε2_from_800_to_2500_nm": 25}, "structure": {"cell": {"a": 5.586, "b": 11.175, "c": 3.978}, "sites": [["Mg", "4g", 0.24, 0.128, 0], ["Pd", "2b", 0, 0, 0.5], ["Pd", "4g", 0.247, 0.3746, 0], ["Pd", "4h", 0.0082, 0.75, 0.5], ["Au", "2d", 0, 0.5, 0.5]], "relaxed_in": "r²SCAN", "starting_structure": "a calculated one from the Alexandria database"}, "ground_state": {"method": "r²SCAN", "program": "dft", "energy_above_hull_meV_per_atom": 11, "magnetic_order": "none"}, "notes_on_the_results": {"notes": ["The free electrons' plasma energy is 5.09 eV (5.0 along a, 5.2 along b and 5.1 along c). The mean ε₁ first rises through zero at 7.01 eV, but with an ε₂ of 2.8 that is too damped to count as a plasmon. With such a loss a zero counts only if its width is under a fifth of its energy, and this one's width is more than that energy. The mean ε has no plasmon up to 24 eV.", "The mean ε₂ of the transitions between bands is already over 1 at 0.3 eV, the lowest energy that is looked at, so no onset is given.", "The absorption of a small sphere of it in water has no strong, clear peak between 0.5 and 5 eV, but rises to 101 μm² per μm³ by 5 eV. The sphere's plasmon needs ε₁ near −3.5 and a small ε₂.", "From 6.88 eV to 7.07 eV, ε₁ is negative for one polarisation and positive for another. But to count as hyperbolic it has to be larger in size than ε₂ in both, and no such range is 0.05 eV wide. Within that stretch it comes nearest at 6.98 eV, where ε is −0.07 + 2.7i along a, −0.06 + 2.7i along b and 0.07 + 2.9i along c."]}, "run_times": {"this_property": ["r²SCAN single point with independent-particle optics (16 atoms, 240 k-points, 120-point k-mesh for the optics, 257 bands, k·p interpolation between the k-points): 4.2 min on 4 vCPUs (Intel Xeon)."]}}